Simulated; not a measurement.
{"formula": "CsKCd2P2", "space_group": "P-3m1", "property": "relaxed structure and formation energy", "method": {"name": "r²SCAN+rVV10", "program": "dft"}, "notes": ["A learned potential took the relaxation's first steps, and DFT finished it. No distortion of lower symmetry was looked for, except any that an order of spins or orbitals brings, so the crystal may be unstable against one.", "The hull is built from a list of measured and predicted phases of these elements, in the same method. Most of those were relaxed by a learned potential and then loosely by DFT, which in a few left the potential's cell as it was.", "The formation energy is relative to bcc Cs, bcc K, hcp Cd and black P (measured enthalpies usually start from red P or else from white P, which lies higher).", "Our list of phases has no other structure of this formula, so none was compared."], "caution": "Some of these results are doubtful; see the notes after them.", "values": {"formation_energy_eV_per_atom": -0.465, "energy_above_hull_meV_per_atom": 21, "cohesive_energy_eV_per_atom": 2.37, "band_gap_eV": 0.75, "gap_is_direct": true, "least_direct_gap_eV": 0.75, "density_g_per_cm3": 4.3, "volume_Å3_per_atom": 29.51, "magnetic_order": "none", "dimensions_of_bonding": 3, "is_polar": false, "nearest_neighbours_Å": {"Cd–P": 2.54, "K–Cd": 3.5, "Cs–P": 3.81}, "neighbours": {"Cs": "6 P at 3.81 Å", "K": "6 Cd at 3.50 Å and 6 P at 3.52 Å [KP₆ octahedron, angles 77 to 103°]", "Cd": "3 P at 2.54 Å and 3 K at 3.50 Å [CdP₃ trigonal plane]", "P": "3 Cd at 2.54 Å, 3 K at 3.52 Å and 3 Cs at 3.81 Å [PCd₃K₃Cs₃ tricapped trigonal prism]"}, "shortest_distances_of_other_pairs_Å": {"Cs–Cd": 3.83}, "lowest_mixture_of_other_formulas": [{"formula": "CsCdP", "space_group": "P4/nmm", "share_of_atoms": 0.5, "formation_energy_eV_per_atom": -0.491, "structure_is_from": "OQMD"}, {"formula": "KCdP", "space_group": "P4/nmm", "share_of_atoms": 0.5, "formation_energy_eV_per_atom": -0.481, "structure_is_by_analogy": true}], "energy_above_that_mixture_meV_per_atom": 21}, "structure": {"cell": {"a": 4.398, "c": 10.568}, "sites": [["Cs", "1a", 0, 0, 0], ["K", "1b", 0, 0, 0.5], ["Cd", "2d", "1/3", "2/3", 0.2716], ["P", "2d", "1/3", "2/3", 0.731]], "relaxed_in": "r²SCAN+rVV10", "before_relaxation": {"source": "a calculated one from the Alexandria database", "space_group": "P-3m1", "cell": {"a": 4.453, "c": 10.867}, "sites": [["Cs", "1a", 0, 0, 0], ["K", "1b", 0, 0, 0.5], ["Cd", "2d", "1/3", "2/3", 0.27], ["P", "2d", "1/3", "2/3", 0.7331]]}}, "notes_on_the_results": {"notes": ["Through its 3 P, Cd shares corners with 6 Cd (Cd–P–Cd 120°). That count leaves out Cs and K.", "No moments survive from a start with parallel spins.", "The band gap is direct, at Γ.", "At its size, the gap in r²SCAN+rVV10 is typically 20 to 40% too narrow, by our tests, and can be under half the real one."], "on_the_method": {"known_error": "On compounds with a large volume per atom in our tests, it missed measured formation enthalpies by 0.06 eV per atom and volumes by 1.7% on average. Its competing phases and elements may have used any of our builds. Put on one zero, their energies agreed within 0.13 meV per atom in nine of ten, but about one magnetic run in fifty ended in another state."}}, "run_times": {"relaxation_and_ground_state": ["The learned potential PET-MAD, first guess at the structure, which DFT may not use (6 atoms): 13 s on 4 vCPUs (Intel Xeon).", "r²SCAN+rVV10 single point, 3 runs (6 atoms): from 9 s (75 k-points, spin-polarised) to 17 s (243 k-points) on 4 vCPUs (Intel Xeon), summing to 36 s.", "r²SCAN+rVV10 relaxation (6 atoms, 144 k-points, 6 steps): 20 s on 4 vCPUs (Intel Xeon).", "r²SCAN+rVV10 single point with band energies, 2 runs (6 atoms, 144 k-points): 7 s (bands at 3 k-points) and 22 s (bands at 69 k-points) on 4 vCPUs (Intel Xeon).", "Together these used 6.5 vCPU-minutes."]}}